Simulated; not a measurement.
{"material": "amorphous SiO₂/largely crystalline HfO₂ with an oxide layer of 50% Ca and 50% Sn", "family": "dipole layers between amorphous silica and largely crystalline hafnia", "design": {"dopant": "Sn", "codopant": "Ca", "share": 50}, "added_cations_1e14_per_cm2": {"Ca": 3.63, "Sn": 3.63}, "method": "Learned potentials made this structure. NEP89 quenched the two films, and PET-MAD relaxed them, and then, with every mass set to 25 u, melted the middle of the stack at 5000 K, held it at 3200 K for 4.5 ps, cooled it to 1400 K in 9 ps and then to 100 K, and relaxed it. r²SCAN at 500 eV (PAW, Γ point, dipole correction) then relaxed it for up to 12 steps, towards 0.12 eV/Å. Atoms tagged 0 stayed where the potentials put them, and those tagged 2 moved as one body. The undoped stacks' and crystalline oxides' values were calculated beforehand in the DFT code, with the same PAW files. A threshold shift is the vacuum step of a blank, which is the same stack with a layer of HfO₂, less this stack's.", "check_against_measurements": "This method missed its check: for six elements, differences between mean shifts were 0.32 V off, where 0.25 was allowed and predicting no change gives 0.44. That supports a large change's direction, and not its size. The other quantities are unchecked. No measured shift was compared for Ca. No measured shift was compared for Sn.", "limits": "There is no silicon channel, gate metal or fixed charge, and the layer was put at the interface by hand. The potentials have no explicit long-range electrostatics. PET-MAD's energies favour large dipoles more than r²SCAN's do, so it probably exaggerates differences between layers. The slab's free faces can set its gap. The melt's height is fixed by an assumed volume for each oxide, which the added thickness mostly repeats.", "note": "This is one small glass. Its step scatters from glass to glass by 0.6 to 1.2 V, depending on the layer, so only the mean of many is a prediction. A state's shares are as the DFT code divides it among the atoms, and another division would give other shares.", "zero_of_the_shifts": "The blank only adds HfO₂ to HfO₂, which should shift nothing, yet its vacuum step lies 0.26 ± 0.05 V from that of the stack with no layer, for an unknown cause. So the zero of these shifts is unsure by about that much, and those from the blank were mostly more negative than the measured ones.", "threshold_shift_of_all_cells_V": {"mean": -0.522, "standard_error": 0.074, "cells": 123, "mean_from_the_stack_with_no_layer": -0.273}, "r2SCAN": {"vacuum_step_hafnia_less_silica_eV": 1.191, "slab_gap_eV": 1.338, "highest_filled_state_shares": {"O": 0.94, "Si": 0.0, "Hf": 0.03, "Sn": 0.0, "Ca": 0.03}, "lowest_empty_state_shares": {"O": 0.56, "Si": 0.06, "Hf": 0.0, "Sn": 0.36, "Ca": 0.02}, "threshold_shift_V": -1.925, "largest_force_left_eV_per_angstrom": 0.064, "dopants": {"Ca": {"effective_coordination_number": 4.87, "oxygen_bond_angstrom": 2.347, "share_of_its_oxygens_on_Si": 0.47, "share_of_its_oxygens_on_Hf": 0.53}, "Sn": {"effective_coordination_number": 4.78, "oxygen_bond_angstrom": 2.033, "share_of_its_oxygens_on_Si": 0.56, "share_of_its_oxygens_on_Hf": 0.39}}, "Si_O_Si_bridges": 41, "oxygens_on_one_Si": 13, "O_O_bonds": 0}, "structure_from_the_learned_potentials": {"cell_angstrom": [10.5, 10.5, 29.0], "elements": "O O Si O O O O O O O Si O O O Si Si O O Si Si O O Si Si O O Si O Si Si O Si Si Si Si Si O Si Si O Si O Si O O O O O Si O O O O O O Si O O O O O O O Si O O Si O O O O O O Hf Hf Hf O O O Hf O O O O O Hf O O O Hf Hf Hf O O O Hf O O O O O Hf O O O O O O O Hf O O O O Hf O Hf O O Hf Hf O O O Hf O O O O O Hf O Hf Hf Hf Hf O Hf O O O Hf O Hf Sn Ca Ca O O O O O Ca O Sn O O O O O Ca Sn O Sn", "tags": "10100010110100101111011010000011100011111111101011110000100000100001011122112221211122111112122221211212212122121111121221112222222111121112222111111111111111111111", "positions_angstrom": [[8.593, 8.696, 10.141], [10.096, 2.97, 6.154], [1.642, 9.346, 11.207], [10.276, 7.886, 8.277], [8.275, 9.634, 7.633], [0.673, 5.413, 7.395], [9.298, 3.468, 11.154], [6.567, 9.819, 5.488], [1.306, 6.356, 9.85], [2.137, 0.171, 12.116], [7.968, 6.648, 6.502], [0.976, 3.128, 13.275], [10.433, 0.871, 7.698], [6.603, 4.826, 8.494], [9.142, 8.779, 11.707], [10.237, 1.318, 6.143], [1.432, 5.339, 17.733], [5.854, 3.576, 12.294], [5.758, 2.278, 11.309], [2.468, 5.535, 10.68], [8.426, 7.992, 5.647], [4.096, 2.348, 11.069], [6.433, 4.644, 13.348], [3.906, 7.888, 8.052], [3.928, 6.208, 10.66], [9.047, 0.356, 5.519], [1.273, 0.52, 8.529], [5.052, 3.951, 6.673], [8.095, 9.594, 6.02], [8.754, 8.41, 8.585], [5.714, 6.079, 13.56], [4.745, 7.588, 10.71], [3.179, 2.678, 9.792], [2.573, 0.771, 5.989], [4.541, 2.48, 7.124], [5.128, 10.182, 6.154], [3.005, 8.493, 11.516], [9.006, 4.956, 11.706], [8.762, 0.117, 13.96], [8.576, 1.752, 13.872], [7.204, 6.007, 9.447], [6.205, 6.944, 10.161], [1.03, 4.727, 13.163], [2.569, 4.154, 9.842], [2.27, 5.248, 12.248], [2.347, 10.496, 7.425], [5.726, 0.791, 12.008], [4.578, 6.407, 7.904], [8.754, 2.646, 9.82], [9.465, 1.268, 9.984], [8.486, 5.708, 10.329], [7.045, 2.505, 10.209], [7.896, 7.128, 8.071], [5.435, 1.147, 6.836], [3.135, 2.264, 6.328], [9.962, 4.317, 7.116], [10.138, 10.426, 14.8], [4.354, 2.448, 8.73], [2.32, 7.533, 7.814], [6.473, 6.124, 6.145], [8.878, 5.3, 6.392], [1.109, 0.936, 5.308], [4.327, 8.535, 9.451], [0.96, 6.769, 8.289], [9.624, 3.639, 8.562], [4.681, 8.892, 7.039], [5.628, 5.337, 7.296], [1.886, 1.766, 9.412], [3.78, 10.468, 5.23], [0.28, 8.578, 11.702], [8.218, 7.806, 12.597], [1.258, 9.842, 9.684], [5.614, 5.819, 21.76], [6.869, 2.317, 23.341], [8.56, 4.268, 18.309], [5.622, 2.292, 19.704], [8.337, 5.821, 21.946], [5.615, 2.318, 21.759], [5.577, 0.568, 23.716], [0.384, 6.195, 16.284], [5.575, 7.574, 23.716], [1.661, 0.445, 19.626], [1.624, 7.654, 19.326], [6.514, 7.596, 15.732], [0.322, 4.07, 23.708], [9.454, 7.57, 22.234], [1.802, 2.402, 17.961], [9.54, 6.072, 18.088], [4.428, 4.036, 20.111], [3.105, 0.649, 18.25], [8.486, 0.535, 18.357], [6.871, 9.316, 23.341], [6.894, 7.472, 19.203], [3.09, 2.32, 21.956], [5.618, 9.315, 21.758], [9.452, 4.069, 22.233], [0.323, 0.569, 23.708], [1.046, 5.22, 14.692], [8.339, 9.319, 21.947], [1.678, 4.107, 19.879], [9.484, 7.729, 16.106], [4.201, 7.572, 22.246], [4.818, 9.35, 14.213], [8.019, 7.568, 23.764], [2.764, 4.07, 23.768], [7.037, 5.514, 17.51], [5.576, 4.072, 23.716], [2.101, 0.155, 16.53], [8.017, 4.07, 23.76], [1.614, 9.318, 23.341], [9.662, 4.192, 20.037], [0.322, 7.569, 23.708], [1.61, 7.71, 16.015], [9.478, 2.361, 18.25], [5.673, 5.85, 19.533], [3.364, 3.996, 16.252], [0.566, 2.372, 19.597], [0.365, 5.814, 21.752], [6.925, 3.848, 19.421], [1.615, 5.817, 23.34], [6.871, 5.82, 23.341], [9.728, 7.608, 20.189], [4.384, 0.547, 20.144], [6.892, 0.672, 19.555], [9.452, 0.57, 22.235], [3.087, 9.322, 21.955], [2.763, 0.57, 23.77], [3.088, 5.821, 21.954], [0.362, 2.318, 21.753], [8.018, 0.568, 23.763], [4.203, 0.57, 22.247], [9.618, 0.524, 20.111], [7.844, 7.413, 17.303], [0.48, 9.182, 19.716], [5.709, 9.224, 19.522], [4.204, 4.072, 22.244], [7.473, 9.807, 14.439], [3.101, 4.103, 18.24], [9.28, 4.112, 16.236], [0.364, 9.315, 21.753], [8.335, 2.319, 21.947], [1.616, 2.319, 23.34], [2.762, 7.57, 23.769], [0.582, 5.947, 19.604], [4.17, 10.03, 12.48], [5.081, 5.516, 16.01], [0.128, 1.607, 11.904], [6.476, 3.909, 14.818], [4.386, 2.253, 18.125], [7.956, 4.922, 12.902], [10.334, 5.519, 12.348], [7.453, 1.471, 16.703], [5.912, 10.078, 16.15], [9.058, 10.285, 12.368], [6.5, 8.052, 13.742], [7.37, 9.389, 17.757], [4.362, 5.714, 18.113], [10.119, 9.743, 17.898], [5.445, 8.455, 11.908], [4.565, 9.71, 17.95], [1.645, 2.847, 15.624], [0.598, 9.36, 16.174], [4.596, 7.593, 20.161], [8.041, 2.84, 15.426]]}, "structure_after_r2SCAN": {"cell_angstrom": [10.5, 10.5, 29.0], "elements": "O O Si O O O O O O O Si O O O Si Si O O Si Si O O Si Si O O Si O Si Si O Si Si Si Si Si O Si Si O Si O Si O O O O O Si O O O O O O Si O O O O O O O Si O O Si O O O O O O Hf Hf Hf O O O Hf O O O O O Hf O O O Hf Hf Hf O O O Hf O O O O O Hf O O O O O O O Hf O O O O Hf O Hf O O Hf Hf O O O Hf O O O O O Hf O Hf Hf Hf Hf O Hf O O O Hf O Hf Sn Ca Ca O O O O O Ca O Sn O O O O O Ca Sn O Sn", "tags": "10100010110100101111011010000011100011111111101011110000100000100001011122112221211122111112122221211212212122121111121221112222222111121112222111111111111111111111", "positions_angstrom": [[8.576, 8.742, 10.124], [10.096, 2.97, 6.154], [1.591, 9.45, 11.216], [10.276, 7.886, 8.277], [8.275, 9.634, 7.633], [0.673, 5.413, 7.395], [9.239, 3.536, 11.174], [6.567, 9.819, 5.488], [1.284, 6.375, 9.848], [2.103, 0.32, 12.039], [7.968, 6.648, 6.502], [0.848, 3.302, 13.296], [10.433, 0.871, 7.698], [6.603, 4.826, 8.494], [9.058, 8.936, 11.708], [10.237, 1.318, 6.143], [1.203, 5.786, 17.609], [5.82, 3.825, 12.068], [5.76, 2.398, 11.266], [2.451, 5.578, 10.69], [8.426, 7.992, 5.647], [4.073, 2.389, 11.059], [6.319, 4.865, 13.21], [3.906, 7.888, 8.052], [3.884, 6.303, 10.683], [9.047, 0.356, 5.519], [1.273, 0.52, 8.529], [5.052, 3.951, 6.673], [8.095, 9.594, 6.02], [8.754, 8.41, 8.585], [5.639, 6.32, 13.345], [4.723, 7.671, 10.717], [3.163, 2.713, 9.777], [2.573, 0.771, 5.989], [4.541, 2.48, 7.124], [5.128, 10.182, 6.154], [2.952, 8.605, 11.519], [8.95, 5.033, 11.697], [8.54, 0.391, 13.836], [8.318, 2.017, 13.709], [7.157, 6.032, 9.451], [6.163, 6.982, 10.152], [0.932, 4.896, 13.154], [2.595, 4.206, 9.832], [2.224, 5.307, 12.25], [2.347, 10.496, 7.425], [5.729, 0.944, 12.024], [4.578, 6.407, 7.904], [8.764, 2.684, 9.839], [9.532, 1.339, 10.011], [8.449, 5.757, 10.304], [7.052, 2.543, 10.155], [7.896, 7.128, 8.071], [5.435, 1.147, 6.836], [3.135, 2.264, 6.328], [9.962, 4.317, 7.116], [9.967, 10.783, 14.61], [4.354, 2.448, 8.73], [2.32, 7.533, 7.814], [6.473, 6.124, 6.145], [8.878, 5.3, 6.392], [1.109, 0.936, 5.308], [4.294, 8.576, 9.433], [0.96, 6.769, 8.289], [9.624, 3.639, 8.562], [4.681, 8.892, 7.039], [5.628, 5.337, 7.296], [1.896, 1.8, 9.349], [3.78, 10.468, 5.23], [0.201, 8.78, 11.746], [8.16, 7.959, 12.608], [1.244, 9.85, 9.661], [5.312, 6.245, 21.611], [6.567, 2.743, 23.193], [8.284, 4.641, 18.171], [5.348, 2.694, 19.567], [8.036, 6.247, 21.798], [5.313, 2.744, 21.61], [5.275, 0.994, 23.567], [0.164, 6.573, 16.141], [5.274, 8.0, 23.567], [1.377, 0.858, 19.499], [1.344, 8.084, 19.172], [6.333, 7.847, 15.636], [0.02, 4.496, 23.559], [9.152, 7.996, 22.086], [1.551, 2.803, 17.859], [9.289, 6.449, 17.917], [4.154, 4.459, 19.943], [2.864, 1.046, 18.164], [8.21, 0.92, 18.222], [6.57, 9.742, 23.193], [6.625, 7.888, 19.122], [2.788, 2.746, 21.807], [5.316, 9.741, 21.609], [9.15, 4.496, 22.085], [0.021, 0.995, 23.56], [0.85, 5.481, 14.632], [8.037, 9.745, 21.799], [1.396, 4.526, 19.744], [9.269, 8.131, 15.988], [3.9, 7.998, 22.097], [4.669, 9.502, 14.12], [7.717, 7.994, 23.616], [2.462, 4.496, 23.619], [6.76, 5.93, 17.466], [5.274, 4.498, 23.568], [1.838, 0.565, 16.387], [7.715, 4.496, 23.611], [1.312, 9.744, 23.192], [9.381, 4.601, 19.877], [0.02, 7.995, 23.56], [1.377, 8.087, 15.78], [9.205, 2.749, 18.076], [5.374, 6.285, 19.401], [3.139, 4.35, 16.134], [0.283, 2.791, 19.467], [0.063, 6.24, 21.603], [6.673, 4.174, 19.258], [1.314, 6.243, 23.191], [6.569, 6.246, 23.192], [9.437, 8.031, 20.008], [4.083, 0.956, 19.988], [6.6, 1.07, 19.39], [9.151, 0.996, 22.087], [2.785, 9.748, 21.807], [2.461, 0.996, 23.622], [2.786, 6.247, 21.805], [0.06, 2.744, 21.605], [7.717, 0.994, 23.614], [3.901, 0.996, 22.098], [9.329, 0.94, 19.955], [7.647, 7.783, 17.258], [0.2, 9.605, 19.58], [5.434, 9.623, 19.398], [3.902, 4.498, 22.096], [7.289, 10.056, 14.343], [2.842, 4.521, 18.12], [8.927, 4.504, 16.071], [0.062, 9.741, 21.605], [8.033, 2.745, 21.798], [1.314, 2.745, 23.191], [2.46, 7.996, 23.62], [0.304, 6.378, 19.472], [4.123, 10.196, 12.393], [4.873, 5.819, 15.901], [0.064, 1.692, 12.024], [6.218, 4.128, 14.662], [4.128, 2.641, 17.976], [7.903, 5.049, 12.897], [10.287, 5.655, 12.245], [7.198, 1.758, 16.517], [5.667, 10.384, 16.032], [8.864, 10.464, 12.27], [6.424, 8.266, 13.691], [7.126, 9.75, 17.628], [4.095, 6.131, 17.948], [9.867, 10.164, 17.739], [5.43, 8.654, 11.807], [4.309, 10.106, 17.806], [1.514, 3.012, 15.589], [0.366, 9.724, 16.052], [4.298, 8.008, 19.995], [7.828, 3.12, 15.282]]}, "run_times": ["melt and quench of 2 cells with the learned potential PET-MAD, 64 runs (164 atoms): 2,916 to 5,098 s each on 4 vCPUs (AMD EPYC, Intel Xeon).", "r²SCAN relaxation, 128 runs (164 atoms): 119 to 1,020 s each on 16 vCPUs (AMD EPYC, Intel Xeon).", "HSE06 single point, 2 runs (164 atoms): 821 to 843 s each on 16 vCPUs (Intel Xeon)."]}